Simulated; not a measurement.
{"film": "amorphous In–Zn oxide (In:Zn = 1:1)", "defect": "one H in an oxygen vacancy", "method": "Plane-wave PAW DFT in VASP 6.6.1, with the potentials In_d, Ga_d_GW, Zn, O and H, at 450 eV, in a periodic amorphous cell of about 72 metal atoms, made self-consistent at the one k-point (¼, ¼, ¼). Each run begins with a rough one in PBEsol, which in a charged cell gives a BRMIX warning, as it starts from neutral atoms. Every run is a single point at a structure that r²SCAN relaxed in our DFT code, in a cell that a learned potential had quenched. A defect's structure is a minimum from a search about one site. It needn't be the lowest there, nor its charge the stable one. The cell has one defect for about 100 O, and a uniform background cancels any charge. Its O are matched to the perfect film's by the least movement, which also names any vacant site, and a distance from the defect is from the nearest of that site and its H. r²SCAN and LAK are meta-GGAs, and HSE06 is a screened hybrid. A quadrupole coupling, as NMR sees it, is C_Q = eQV_zz/h, where V_zz is the largest principal value in size of the electric field gradient at the nucleus, with the atoms at rest and no spin. η is that tensor's asymmetry, from 0 to 1, and near 1 the sign of C_Q means little. Q is 2.85783 for ²H, −25.58 for ¹⁷O, 772 for ¹¹⁵In, 107 for ⁷¹Ga and 122 for ⁶⁷Zn, in mb (Pyykkö, Mol. Phys. 116, 1328, 2018), the last good to 8%. The cores are frozen, so their polarisation is left out. The atoms described are any H, any hydroxyl's O, the nearest metal to any H on metal and, where electrons are trapped, the nearby metal or pair of metals whose spheres gain most s electrons in r²SCAN. Beside an H, those must also match the metals that hold the electrons in our DFT code. If that leaves no O or no metal, the most changed one is added, which is that within 4 Å whose 1s level the defect moves most, up or down. In, Ga and Zn count as bonded to O within 2.65, 2.35 and 2.5 Å, and to H within 2.45, 2.2 and 2.25, and H to O within 1.3.", "film's_making": "The film is modelled by 7 cubic, periodic and stoichiometric cells of 162 atoms, with no surface and no hydrogen of their own. A learned potential cooled each from a melt, at 10 K/ps from 1,900 to 700 K, at no pressure. 5 more of this film's cells were dropped for beginning to crystallise. r²SCAN relaxed the cells to zero pressure, though a cube keeps a shear stress of about 1 GPa, and aged them: it put a vacancy (neutral, and +2) or a proton at each O, or a hydride beside each metal atom, relaxed, undid that and relaxed again, and kept any form that was over 0.04 eV lower with no O–O or metal–metal bond. A wider search can still find lower ones. A sputtered or ALD film isn't made so, and its structure may differ.", "known_errors": "Against PySCF's r²SCAN with all electrons in 11 small molecules, the gradients at In, Ga and Zn were on average 10 to 12% too small with the usual potentials, and 2 to 4% with semicore ones, which free the next s and p shells. With either they were about 4% too small at O, and 3% too large at H. In four cells of amorphous InGaZnO₄, semicore potentials raised In's by 10%, Ga's by 9% and Zn's by 4%. No value here is corrected for that. In five defects' cells with the usual potentials, a cutoff of 600 eV or four k-points moved an element's in r²SCAN by under 1% on average. No larger cell was tried, and no second code has repeated a film.", "lab_check": "Against seven measured couplings of Zn, Ga and O in crystalline oxides and hydroxides, r²SCAN's median miss was 20%, which misses our bar of 15%, LAK's 20% and HSE06's 18%. r²SCAN's were 20 to 26% too small at three Ga, 43% at the one Zn, and up to 17% too large at three O. With semicore potentials, which we tried afterwards, its median miss was 18%. We found none at In or H, or in a film.", "series": "Quadrupole couplings: single H atoms in oxygen vacancies in amorphous In–Zn oxide (In:Zn = 1:1)", "cell": {"name": "cell 3, site 90", "atoms_with_no_defect": "In36 Zn36 O90", "side_Å": 12.68, "film's_density_g/cm³": 6.32}, "charge": "−1", "hydrogen_is": "H on metal", "metals_about_the_vacant_site_in_the_perfect_film": "InZn3", "atoms_within_4_Å_of_the_defect_or_described_below,_by_their_numbers_in_this_cell,_xyz_in_Å": "the vacant site: -1.11 -0.26 -2.05; H 161: 0.00 0.00 0.00; In 34: 0.25 -0.91 -1.79; Zn 46: -0.23 -0.01 1.59; Zn 66: -2.27 -1.20 -2.96; Zn 64: -2.20 0.48 -0.75; Zn 59: 0.78 1.93 -0.20; Zn 69: -1.45 1.95 -2.99; O 143: 1.08 -2.19 -0.08; O 112: 1.68 0.84 -1.57; O 113: -2.40 0.41 -4.10; O 130: -2.25 0.28 1.18; O 75: 0.98 1.52 1.81; O 86: -1.11 2.09 -1.01; O 104: 0.91 -0.14 -4.17; O 142: -4.05 0.55 -1.49; O 91: -0.02 -1.40 2.87; O 101: -1.54 -2.31 -4.49; O 88: -1.41 -3.51 -1.34; O 81: 1.11 -2.64 -2.89; O 129: -3.89 -2.15 -2.40; In 0: -0.41 -3.31 0.78; In 20: -0.77 -0.02 -5.47; O 93: 3.44 -0.04 0.98; O 106: 0.15 2.89 -3.61; In 32: -0.62 -3.78 -3.43; In 11: 3.00 -2.14 1.02; In 33: 3.66 0.11 -1.12; Zn 42: -2.52 1.83 2.27; In 31: -3.33 -3.08 -0.59; In 14: 1.96 1.68 -3.54; O 128: -2.37 -2.87 1.26; Zn 43: -4.48 1.45 -3.21; O 146: -3.17 2.85 -3.42", "about_this_form": ["In r²SCAN this form's highest filled level lies over the conduction edge or within 0.3 eV of it, so in a larger cell the band may take its electrons.", "Its H is bonded as at charge +1, and metals nearby trap the two further electrons. Except in Ga-rich films with no In, such forms nearly always lie over their site's form at +1 in HSE06, even with the Fermi level at the conduction edge."], "nuclei": [{"nucleus": "²H of atom 161", "is": "an H on metal", "neighbours_(and_how_many_O_each_metal_has)": "Zn at 1.60 Å (3 O), In at 2.02 Å (4 O), Zn at 2.09 Å (4 O); nearest O at 2.44 and 2.44 Å", "C_Q_MHz": {"r²SCAN": 0.07, "LAK": 0.073, "HSE06": 0.072}, "η": {"r²SCAN": 0.21, "LAK": 0.22, "HSE06": 0.22}}, {"nucleus": "¹⁷O of atom 113", "is": "the most changed O within 4 Å", "neighbours_(and_how_many_O_each_metal_has)": "Zn at 1.97 Å (3 O), Zn at 2.13 Å (5 O), Zn at 2.13 Å (4 O), In at 2.17 Å (6 O), Zn at 2.50 Å (5 O)", "from_the_defect_Å": 2.51, "in_the_perfect_film": "Zn at 1.95 Å (4 O), Zn at 1.97 Å (5 O), Zn at 2.16 Å (5 O), In at 2.17 Å (6 O)", "moved_from_there_Å": 0.38, "in_the_perfect_film_in_r²SCAN": {"C_Q_MHz": -3.04, "η": 0.77}, "C_Q_MHz": {"r²SCAN": -2.52, "LAK": -2.52, "HSE06": -2.49}, "η": {"r²SCAN": 0.79, "LAK": 0.75, "HSE06": 0.85}}, {"nucleus": "⁶⁷Zn of atom 46", "is": "the nearest metal to an H on metal", "neighbours": "O at 1.91, 1.96 and 2.07 Å; H at 1.60 Å; nearest metal Zn at 2.82 Å", "from_the_defect_Å": 1.6, "in_the_perfect_film": "O at 1.93, 1.93, 2.04 and 2.06 Å; nearest metal Zn at 2.99 Å", "moved_from_there_Å": 0.24, "in_the_perfect_film_in_r²SCAN": {"C_Q_MHz": -15.0, "η": 0.48}, "C_Q_MHz": {"r²SCAN": 22.9, "LAK": 23.3, "HSE06": 23.4}, "η": {"r²SCAN": 0.91, "LAK": 0.91, "HSE06": 0.93}}, {"nucleus": "¹¹⁵In of atom 34", "is": "a metal with a share of the trapped electrons", "neighbours": "O at 2.22, 2.27, 2.29 and 2.58 Å; H at 2.02 Å; nearest metal Zn at 2.79 Å", "from_the_defect_Å": 1.53, "in_the_perfect_film": "O at 2.14, 2.15, 2.20, 2.20, 2.30 and 2.32 Å; nearest metal Zn at 3.13 Å", "moved_from_there_Å": 0.65, "s_electrons_gained_in_r²SCAN": 0.14, "in_the_perfect_film_in_r²SCAN": {"C_Q_MHz": -102, "η": 0.87}, "C_Q_MHz": {"r²SCAN": 201, "LAK": 208, "HSE06": 212}, "η": {"r²SCAN": 0.53, "LAK": 0.65, "HSE06": 0.61}}, {"nucleus": "⁶⁷Zn of atom 66", "is": "a metal with a share of the trapped electrons", "neighbours": "O at 1.97, 1.97 and 2.03 Å; nearest metal Zn at 2.77 Å", "from_the_defect_Å": 1.75, "in_the_perfect_film": "O at 1.93, 1.95, 2.00 and 2.04 Å; nearest metal In at 3.01 Å", "moved_from_there_Å": 0.28, "s_electrons_gained_in_r²SCAN": 0.05, "in_the_perfect_film_in_r²SCAN": {"C_Q_MHz": -16.1, "η": 0.37}, "C_Q_MHz": {"r²SCAN": -14.8, "LAK": -14.3, "HSE06": -14.5}, "η": {"r²SCAN": 0.28, "LAK": 0.4, "HSE06": 0.34}}], "other_atoms_within_4_Å": {"columns": "the atom (and its neighbours), its distance from the defect in Å, C_Q in MHz in the perfect film in r²SCAN, the same here in r²SCAN, LAK and HSE06, and η here in r²SCAN", "rows": ["Zn 64 (3 O, was 4 O) 1.85 19.1 22.0 21.6 22.1 0.02", "Zn 59 (4 O and 1 H, was 4 O) 2.09 20.2 17.4 17.6 17.5 0.79", "Zn 69 (4 O) 2.43 13.3 17.3 17.7 17.4 0.87", "O 143 (In4, was In3Zn) 2.44 -1.92 3.18 3.05 3.27 0.24", "O 112 (In3Zn) 2.44 -1.18 -0.78 -0.88 0.70 0.92", "O 130 (Zn4) 2.55 2.43 -1.90 -1.85 -1.92 0.50", "O 75 (InZn3) 2.56 -2.77 -1.61 -1.39 -1.69 0.86", "O 86 (InZn3) 2.57 2.38 -3.84 -3.69 -3.97 0.24", "O 104 (In3Zn) 2.93 3.06 2.96 2.84 3.14 0.42", "O 142 (InZn3) 3.10 -2.11 -2.36 -2.21 -2.36 0.67", "O 91 (In2Zn) 3.20 3.91 3.67 3.44 3.88 0.42", "O 101 (In3Zn) 3.22 2.22 2.76 2.49 2.98 0.28", "O 88 (In4) 3.34 -1.95 -2.08 -1.99 -2.20 0.35", "O 81 (In3Zn) 3.36 -2.78 -1.60 -1.53 -1.63 0.33", "O 129 (In2Zn2) 3.38 2.78 2.76 2.55 2.92 0.39", "In 0 (5 O) 3.43 184 365 363 386 0.45", "In 20 (6 O) 3.44 -145 254 253 266 0.37", "O 93 (In3Zn) 3.58 2.11 2.49 2.37 2.54 0.08", "O 106 (In2Zn2) 3.74 3.57 3.55 3.32 3.73 0.48", "In 32 (5 O) 3.81 -118 -128 -127 -134 0.67", "In 11 (6 O) 3.83 166 192 190 204 0.66", "In 33 (5 O, was 6 O) 3.83 202 167 166 175 0.83", "Zn 42 (4 O) 3.85 16.8 -19.2 -19.6 -20.3 0.58", "In 31 (5 O) 3.87 286 245 244 259 0.25", "In 14 (6 O) 3.93 122 106 103 113 0.88", "O 128 (In2Zn) 3.93 -3.65 -3.83 -3.59 -4.04 0.87", "Zn 43 (5 O) 3.96 -17.1 -20.0 -20.3 -20.6 0.93", "O 146 (Zn4) 3.97 1.63 2.09 2.02 2.15 0.11"]}, "run_times": ["r²SCAN ground state, with core levels and field gradients, in VASP, 2 runs (162 atoms): 647 to 681 s each on 16 vCPUs (AMD EPYC).", "LAK ground state, with core levels and field gradients, in VASP (162 atoms): 885 s on 16 vCPUs (Intel Xeon).", "HSE06 ground state, with core levels and field gradients, in VASP (162 atoms): 2,588 s on 16 vCPUs (AMD EPYC)."]}